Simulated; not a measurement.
{"formula": "Ti4Ni2O", "space_group": "Fd-3m", "property": "the elastic constants, and the bulk, shear and Young's moduli", "method": {"name": "small strains, starting from the crystal as relaxed in PBEsol", "program": "our DFT code", "run_in": "PBEsol", "as_run": ["Our DFT code strained the relaxed crystal, in PBEsol."], "in_general": "The cell is strained slightly along each independent direction, its atoms are relaxed, and the elastic constants are read from the stresses, in the ground state's own method and magnetic order. The moduli are Hill's means for a dense polycrystal at 0 K. They say how a perfect crystal gives at first, and nothing of when it yields or breaks. Our DFT code, VASP or ABINIT gives the forces and stresses, and our own scripts fit the constants to them. Outside our DFT code they also relax the atoms, and they correct VASP's stress for its cutoff."}, "notes": ["Our DFT code strained the relaxed crystal, in PBEsol."], "values": {"bulk_modulus_in_GPa": 187, "shear_modulus_in_GPa": 71, "Young's_modulus_in_GPa": 189}, "structure": {"origin_choice": 2, "cell": {"a": 11.182}, "sites": [["Ti", "16c", 0, 0, 0], ["Ti", "48f", 0.4423, 0.125, 0.125], ["Ni", "32e", 0.2113, 0.2113, 0.2113], ["O", "16d", 0.5, 0.5, 0.5]], "relaxed_in": "PBEsol", "starting_structure": "a measured one from the Crystallography Open Database"}, "notes_on_the_results": {"notes": ["Elastic constants in GPa (atoms relaxed under strains of about 2%): C₁₁ = 280, C₁₂ = 140, C₄₄ = 71.9.", "A polycrystal, by Hill's mean: bulk modulus 187 GPa, shear modulus 71.1 GPa, Young's modulus 189 GPa, Poisson's ratio 0.33."]}, "run_times": {"this_calculation": ["Our DFT code, PBEsol relaxation in a fixed cell for the elastic constants, 4 runs (28 atoms, 9×9×9 k-mesh, spin-polarised): from 78 s (3 steps) to 15 min (7 steps) on 16 vCPUs (AMD EPYC), summing to 42 min."]}}